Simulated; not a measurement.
{"step": "O–H → H on another O, sought towards the channel's middle, in a cell of charge +1", "site": "one of the stack's own O atoms", "place": "1.8 Å into the amorphous SiO₂ from interface 2, amorphous InGaZnO₄ over amorphous SiO₂", "stack": "amorphous SiO₂ on amorphous InGaZnO₄ (model 2)", "series": ["a proton's hop in amorphous SiO₂, towards the channel's middle, in a stack of amorphous SiO₂ on amorphous InGaZnO₄ (model 2), by its depth at interface 2, amorphous InGaZnO₄ over amorphous SiO₂"], "model": "The clean cell has 245 atoms and is 11.0 × 11.0 Å in the plane. It repeats 14 Å of amorphous InGaZnO₄ and 13 Å of amorphous SiO₂, with no vacuum. The periodic stack has 14 Å of amorphous InGaZnO₄ and 13 Å of amorphous SiO₂, with two abrupt interfaces and no hydrogen. Both glasses were melted and quenched together, with walls to keep their cations from mixing, on the learned potential NEP89, and then annealed on the learned potential PET-MAD, while a restraint kept the layers from polarising along the normal. This one was chosen from 8 that r²SCAN relaxed, by their energies, gaps, built-in fields and odd coordinations. r²SCAN aged it by keeping whichever of 280 local disturbances lowered it, and relaxed its atoms and its period at a fixed area. It is one model of many possible local structures.", "method": "Plane-wave PAW DFT in our DFT code, with waves that fade out about a cutoff of 510 eV and end at 561, the one k-point (¼, ¼, ¼) and 0.01 eV of Gaussian smearing. A model of springs sketched routes for this step, with its possible partners and the sides from which they meet. A learned potential followed those, and proposed 4 routes. The meta-GGA r²SCAN took a single point at each one's top, and relaxed the ends of each, with all atoms free in a fixed lattice. It ran a climbing-image nudged elastic band of five inner images on 1 of them. The screened hybrid HSE06 then relaxed that route's ends and band again. The values in the double range-separated hybrid HISS are single points on HSE06's structures. A charge's periodic images are removed by this study's own solution of Komsa and Pasquarello's model for layered dielectrics. A band edge is the bulk's in the same functional, lined up by the potential in its layer. Every functional's start, top and end were solved with a search for lower electronic states. This is one step at one site of one model, and another mechanism can be lower. The energies have no vibrations, tunnelling or temperature.", "known_errors": "Against 10 measured activation energies of H₂'s reaction with dangling bonds and of the H's loss, with zero-point terms, HSE06 was 0.35 eV off on average (16% of their size). That missed our marks, but beat predicting no change between like cases. The others' mean misses were: HISS 0.36 eV (17%), r²SCAN 0.39 eV (18%). At the Si and Ge of a channel, its barriers counted from H₂ in the gas were on average 0.33 eV too low (21%), and its energies to free an H atom 0.48 eV too high (18%). Some of the measured barriers count from H₂ dissolved in the oxide, which could move that first error by 0.1 eV (6%) either way. Those are all in Si, SiGe, SiC or SiO₂, and no other material's, passivant's or step's energy was checked. In 162 cases drawn at random, a wider search from another seed found a top over 0.1 eV lower in r²SCAN for 11, by up to 1.05 eV (65% of its barrier). In 124 cases, VASP's r²SCAN barrier on the same structures differed by 0.01 eV on average (0.9%).", "conventions": "The reaction energy is the end's less the start's. Each is this route's own local minimum, with the reactants or the products side by side, and their lowest form can lie well under it. Atoms keep their numbers in the clean stack, but for added ones and the site's own H, which follow those, and z runs across the layers. Each near atom is given in one periodic image, so a bond may cross the cell's edge. An IAO charge is an atom's charge in our DFT code's intrinsic atomic orbitals. This thin cell's gap is wider than the bulk's, so it can hold a carrier on atoms that it would leave in a thick layer.", "bonds_in_HSE06": {"broken": ["In31–O101", "O100–H246"], "formed": ["O101–H246"]}, "barrier_eV": {"HSE06": 0.79, "HISS": 0.86, "r²SCAN": 0.83}, "reverse_barrier_eV": {"HSE06": 0.03, "HISS": 0.02, "r²SCAN": 0.05}, "reaction_energy_eV": {"HSE06": 0.75, "HISS": 0.83, "r²SCAN": 0.78}, "agreement_of_the_functionals": {"spread_of_the_barrier": "0.07 eV, or 9% of HSE06's barrier", "all_give_the_reaction_energy_one_sign": true}, "paths": {"HSE06": {"distance_along_it_angstrom": [0.0, 0.81, 1.53, 2.24, 3.05, 3.78, 4.38], "uncorrected_energy_eV": [0.0, 0.14, 0.45, 0.67, 0.72, 0.84, 0.81], "lengths_angstrom": {"In31–O101": [2.31, 2.45, 2.54, 2.68, 2.84, 2.92, 2.88], "O100–H246": [0.98, 0.97, 0.98, 1.3, 1.47, 1.95, 2.4], "O101–H246": [2.59, 2.3, 1.78, 1.09, 1.03, 0.98, 0.98]}}, "r²SCAN": {"distance_along_it_angstrom": [0.0, 0.68, 1.44, 2.05, 2.64, 3.39, 4.11], "uncorrected_energy_eV": [0.0, 0.1, 0.4, 0.71, 0.76, 0.88, 0.83], "lengths_angstrom": {"In31–O101": [2.31, 2.39, 2.55, 2.65, 2.79, 2.89, 2.85], "O100–H246": [0.98, 0.97, 0.98, 1.15, 1.42, 1.9, 2.43], "O101–H246": [2.57, 2.35, 1.85, 1.26, 1.05, 0.98, 0.98]}}}, "hydrogen's_vibrations_in_r²SCAN": {"moving_atoms_with_all_others_held": ["H246"], "harmonic_modes_per_cm": {"start": [637, 1131, 3370], "top": ["69i", 1237, 3330], "end": [686, 1098, 3377]}, "zero_point_energy_to_add_eV": {"barrier": {"H": -0.035, "D": -0.025}, "reverse_barrier": {"H": -0.037, "D": -0.026}, "reaction_energy": {"H": 0.001, "D": 0.001}}}, "rates": {"about": "Estimates as (kT/h) exp(−barrier/kT), with any zero-point term above, and with no entropy or tunnelling. They are for atoms that already lie as at that end, so the supply of a reactant isn't in them. A barrier under 0.15 eV has none, nor has a path with no top between its ends, or an end that is held or that lies over a dip. The isotope ratio is from the harmonic partition functions of the modes above. An error of 0.1 eV is a factor of 18 at 125 °C, and of 6 at 400 °C.", "forward at 125 °C": {"log10_per_second": {"HSE06": 3.4, "HISS": 2.5, "r²SCAN": 2.9}, "spread_in_decades": 0.9, "rate_over_that_with_D_for_every_moving_H": 1.5}, "forward at 400 °C": {"log10_per_second": {"HSE06": 7.5, "HISS": 7.0, "r²SCAN": 7.2}, "spread_in_decades": 0.5, "rate_over_that_with_D_for_every_moving_H": 1.5}}, "electrons_in_HSE06": {"gap of amorphous InGaZnO₄, eV": 2.62, "start": {"iao_charges": {"H246": 0.39, "O100": -0.8, "O101": -0.9}}, "top": {"iao_charges": {"H246": 0.41, "O100": -0.94, "O101": -0.8}}, "end": {"iao_charges": {"H246": 0.41, "O100": -0.94, "O101": -0.78}, "localised orbitals over the valence edge of amorphous InGaZnO₄": [{"eV": -0.75, "spin": "both", "filling": 1.0, "largest_shares": {"O100": 0.26}}]}}, "ends_in_HSE06": {"start": [{"atom": "H246", "bonds_angstrom": {"O100": 0.976}}, {"atom": "O100", "bonds_angstrom": {"H246": 0.976, "Si162": 1.665, "In31": 2.403}, "bond_angles_degrees": [108.9, 110.2, 124.2]}, {"atom": "O101", "bonds_angstrom": {"Si161": 1.609, "In39": 2.263, "In31": 2.308}, "bond_angles_degrees": [100.1, 117.0, 142.1]}], "end": [{"atom": "H246", "bonds_angstrom": {"O101": 0.975}}, {"atom": "O100", "bonds_angstrom": {"Si162": 1.597, "In31": 2.088}, "bond_angles_degrees": [124.0]}, {"atom": "O101", "bonds_angstrom": {"H246": 0.975, "Si161": 1.662, "In39": 2.441}, "bond_angles_degrees": [111.8, 118.0, 122.6]}]}, "near_atoms_in_HSE06_angstrom": {"start": {"H246": [0.3, -0.03, -1.9], "O101": [0.45, -0.73, 0.59], "O100": [0.72, 0.84, -1.88], "Si161": [-0.46, -1.8, -0.21], "O217": [-0.12, 2.13, 0.79], "In31": [1.69, 1.19, 0.3], "O223": [-2.06, -1.54, 0.04], "O201": [-0.34, -1.71, -1.86], "O68": [2.29, 0.56, 2.22], "In39": [1.09, -1.31, 2.68], "O137": [0.12, -3.28, 0.19], "Si141": [-0.1, 3.47, -0.13], "In21": [-1.08, 1.9, 2.68], "Si162": [1.52, 1.13, -3.31], "O124": [3.32, 0.18, -0.62], "O74": [-2.84, 1.5, 1.78], "O198": [1.31, 3.27, -0.92], "O236": [2.65, -2.37, 1.82], "Si173": [-1.49, -2.07, -2.99], "O114": [0.57, 0.7, -4.51], "O216": [2.83, 0.22, -3.28], "O196": [2.02, 2.64, -3.31], "O232": [-0.93, -1.48, -4.36]}, "top, those over 0.1 Å from the start": {"H246": [0.0, 0.0, 0.0], "O101": [0.2, -0.86, 0.41], "O100": [0.89, 0.87, -1.51], "Si161": [-0.61, -2.03, -0.41], "O217": [-0.02, 2.07, 0.8], "In31": [1.99, 1.44, 0.2], "O223": [-2.18, -1.73, -0.08], "O201": [-0.49, -2.04, -2.02], "O68": [2.23, 0.55, 2.13], "O137": [0.08, -3.39, 0.15], "Si162": [1.43, 1.06, -3.01], "O124": [3.52, 0.17, -0.58], "O198": [1.33, 3.48, -0.83], "O236": [2.56, -2.4, 1.75], "Si173": [-1.66, -2.18, -3.16], "O114": [0.43, 0.57, -4.17], "O196": [1.9, 2.6, -3.23], "O232": [-1.1, -1.56, -4.5]}, "end, those over 0.1 Å from the start": {"H246": [-0.24, 0.07, 0.42], "O101": [0.14, -0.82, 0.56], "O100": [0.9, 0.85, -1.54], "Si161": [-0.62, -1.97, -0.36], "O217": [-0.06, 2.03, 0.8], "In31": [1.96, 1.39, 0.18], "O223": [-2.19, -1.68, -0.06], "O201": [-0.47, -1.97, -1.97], "O68": [2.24, 0.55, 2.13], "Si162": [1.44, 1.06, -3.03], "O124": [3.52, 0.15, -0.59], "O198": [1.31, 3.45, -0.84], "O236": [2.57, -2.39, 1.75], "Si173": [-1.62, -2.16, -3.12], "O114": [0.45, 0.59, -4.21], "O196": [1.93, 2.59, -3.24], "O232": [-1.06, -1.56, -4.47]}}, "other_routes_in_r²SCAN": ["Its end relaxed to the start's bonds, or most of the way.", "Its end relaxed to the start's bonds, or most of the way."], "in_a_second_code_eV": {"about": "r²SCAN single points on the same structures, over the start and uncorrected.", "VASP 6.6.1": {"top": 0.88, "end": 0.83}, "our DFT code": {"top": 0.88, "end": 0.83}}, "run_times": ["r²SCAN relaxation in our DFT code (245 atoms): 64 s on 16 vCPUs (AMD EPYC).", "r²SCAN single point with a search for lower states in our DFT code, 4 runs (245 to 246 atoms): 119 to 184 s each on 16 vCPUs (AMD EPYC).", "searches for saddles and their ends with a learned potential, and not DFT (246 atoms): 22 s on one shared H100.", "r²SCAN single point in our DFT code, 4 runs (246 atoms): 31 to 38 s each on 16 vCPUs (AMD EPYC).", "r²SCAN relaxation of a reaction's end in our DFT code, 8 runs (246 atoms): 77 to 186 s each on 16 vCPUs (AMD EPYC).", "r²SCAN elastic band in our DFT code (246 atoms): 707 s on 16 vCPUs (AMD EPYC).", "HSE06 relaxation in our DFT code (245 atoms): 499 s on 16 vCPUs (AMD EPYC).", "HSE06 single point with a search for lower states in our DFT code, 4 runs (245 to 246 atoms): 35 to 39 s each on one H200.", "HSE06 relaxation of a reaction's end in our DFT code (246 atoms): 18 s on one H200.", "HSE06 relaxation of a reaction's end in our DFT code (246 atoms): 16 s on one H100.", "HSE06 elastic band in our DFT code (246 atoms): 90 s on one H100.", "HISS single point with a search for lower states in our DFT code (246 atoms): 81 s on one H100.", "HISS single point with a search for lower states in our DFT code, 3 runs (245 to 246 atoms): 48 to 61 s each on one H200.", "r²SCAN displacements of hydrogen in our DFT code, 3 runs (246 atoms): 135 to 152 s each on 16 vCPUs (AMD EPYC)."]}